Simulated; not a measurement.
{"formula": "YSc3P4", "space_group": "Cmmm", "property": "band gap", "method": {"name": "HSE06, without phonons or spin–orbit coupling", "program": "dft", "known_error": "In our tests HSE06 closed several narrow gaps, of up to 0.3 eV, and an optical one of 0.75 eV. A zero can also be false where the real crystal has a lower symmetry."}, "values": {"band_gap_eV": 0.0}, "structure": {"cell": {"a": 7.653, "b": 10.831, "c": 3.831}, "sites": [["Y", "2a", 0, 0, 0], ["Sc", "2b", 0.5, 0, 0], ["Sc", "4f", 0.25, 0.25, 0.5], ["P", "4h", 0.2606, 0, 0.5], ["P", "4i", 0, 0.2553, 0]], "relaxed_in": "r²SCAN", "starting_structure": "a calculated one from the Alexandria database"}, "ground_state": {"method": "r²SCAN", "program": "dft", "energy_above_hull_meV_per_atom": 24, "band_gap_eV": 0.0, "magnetic_order": "none"}, "run_times": {"this_property": ["HSE06 single point with band energies (8 atoms, 96 k-points, bands at 4 k-points): 14 s on 16 vCPUs (AMD EPYC)."]}}